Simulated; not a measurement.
{"formula": "Rb2Cd3SnP4", "space_group": "Cm", "property": "electric field gradients and quadrupole couplings", "method": {"name": "r²SCAN+rVV10", "program": "dft", "known_error": "In our tests on 74 crystals, 83 quadrupole couplings of various elements lay typically 10% from the measured ones, and within 25% four times in five, though small ones can be far off."}, "notes": ["The gradients are for atoms at rest. Vzz is the tensor's principal value of largest size. A coupling is the size of eQVzz/h, for the isotope's tabulated quadrupole moment Q (Stone, IAEA, INDC(NDS)-0833, 2021). A site's number counts its element's sites in the structure's order.", "Spin–orbit coupling is left out, which can move the gradients at and beside Sn. In our tests it moved some heavy elements' by next to nothing, and Bi's in Bi₂Se₃ by over half."], "caution": "Some of these results are doubtful; see the notes after them.", "values": {"sites": {"Rb1": {"Vzz_1e21_V_per_m2": -4.23, "asymmetry": 0.51, "Vzz_axis": "along a", "isotope": "87Rb", "quadrupole_coupling_size_MHz": 13.6, "highest_NQR_line_MHz": 7.12}, "Rb2": {"Vzz_1e21_V_per_m2": -4.08, "asymmetry": 0.89, "Vzz_axis": "at 42° to its shortest bond (to P)", "isotope": "87Rb", "quadrupole_coupling_size_MHz": 13.2, "highest_NQR_line_MHz": 7.4}, "Cd1": {"Vzz_1e21_V_per_m2": 17.5, "asymmetry": 0.41}, "Cd2": {"Vzz_1e21_V_per_m2": 5.84, "asymmetry": 0.15}, "Cd3": {"Vzz_1e21_V_per_m2": 15.5, "asymmetry": 0.51}, "Sn": {"Vzz_1e21_V_per_m2": -7.24, "asymmetry": 0.76}, "P1": {"Vzz_1e21_V_per_m2": 0.16, "asymmetry": 0.49}, "P2": {"Vzz_1e21_V_per_m2": -7.87, "asymmetry": 0.81}, "P3": {"Vzz_1e21_V_per_m2": 4.34, "asymmetry": 0.03}, "P4": {"Vzz_1e21_V_per_m2": 7.02, "asymmetry": 0.29}}}, "structure": {"cell": {"a": 18.209, "b": 4.311, "c": 7.486, "beta": 114.27}, "sites": [["Rb", "2a", 0, 0, 0], ["Rb", "2a", 0.4976, 0, 0.4824], ["Cd", "2a", 0.1726, 0, 0.5128], ["Cd", "2a", 0.2978, 0, 0.9695], ["Cd", "2a", 0.6725, 0, 0.9847], ["Sn", "2a", 0.8077, 0, 0.4546], ["P", "2a", 0.1323, 0, 0.7943], ["P", "2a", 0.3547, 0, 0.6788], ["P", "2a", 0.6541, 0, 0.3111], ["P", "2a", 0.8559, 0, 0.1817]], "relaxed_in": "r²SCAN+rVV10", "starting_structure": "a calculated one, made by putting other elements into a structure from the Materials Project or the Crystallography Open Database and relaxing it with the learned potential PET-OMat"}, "ground_state": {"method": "r²SCAN+rVV10", "program": "dft", "energy_above_hull_meV_per_atom": 1, "magnetic_order": "none"}, "notes_on_the_results": {"notes": ["At Cd1, Cd2, Cd3, Sn, P1, P2, P3 and P4, a coarser mesh of k-points may change the gradient by up to a quarter, or by 0.04 × 10²¹ V/m² where it is small.", "Where the asymmetry is near 1, Vzz's sign and axis say little.", "The remaining notes are on the crystal's structure and ground state.", "The ground state's bands, in r²SCAN+rVV10, touch or overlap only slightly, and that functional can close a real gap."]}, "run_times": {"this_property": ["r²SCAN+rVV10 single point with electric field gradients, 2 runs (10 atoms): 33 s (800 k-points) and 93 s (1,600 k-points) on 16 vCPUs (Intel Xeon)."]}}